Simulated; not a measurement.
{"formula": "TlBi2GaO6", "space_group": "R3", "property": "Bader charges", "method": {"name": "r²SCAN, with Bader's analysis of the density", "program": "our DFT code", "known_error": "In our tests on over 100 crystals, our DFT code's and VASP's mean charges of an element differed by 0.01 e in the median, and by about 0.3 e at most, in perchlorates, where our DFT code's match a calculation with all the electrons."}, "notes": ["Sites are numbered by element in the order of the structure's list, and are given only where an element's atoms differ by 0.05 e or more.", "A Bader charge is not an oxidation state: in a salt it's usually smaller, and in an alloy it also counts how the atoms share the space.", "Our own script averages the atoms' charges, and gives any maximum of the density on a bond between two like atoms of a non-metal or metalloid to those atoms.", "The values leave out spin–orbit coupling.", "The remaining notes are on the crystal's structure and ground state.", "The gap in r²SCAN is typically 20 to 30% too narrow, by our tests."], "values": {"mean_charges_e": {"Tl": 1.58, "Bi": 1.93, "Ga": 1.98, "O": -1.23}, "charges_of_unlike_sites_e": {"O1": -1.26, "O2": -1.21}, "mean_basin_volumes_Å3": {"Tl": 15.7, "Bi": 18.7, "Ga": 7.6, "O": 13.0}}, "structure": {"cell": {"a": 5.792, "c": 14.342}, "sites": [["Tl", "3a", 0, 0, 0], ["Bi", "3a", 0, 0, 0.2241], ["Bi", "3a", 0, 0, 0.7279], ["Ga", "3a", 0, 0, 0.5099], ["O", "9b", 0.0069, 0.4229, 0.7848], ["O", "9b", 0.0451, 0.7661, 0.6116]], "relaxed_in": "r²SCAN", "starting_structure": "a calculated one from the Alexandria database"}, "ground_state": {"method": "r²SCAN", "program": "our DFT code", "energy_above_hull_meV_per_atom": 70, "magnetic_order": "none"}, "run_times": {"this_property": ["Our DFT code, r²SCAN single point with Bader charges (10 atoms, 7×7×7 k-mesh): 30 s on 4 vCPUs (Intel Xeon)."]}}